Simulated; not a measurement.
{"subject": "A step of wet etching: the Si–Br bond of Si(SiH₃)₃–Br, attacked in water by HF, with no further water molecules", "context": "The cluster is a free molecule that stands for one site of silicon after a halogen's etch, with no lattice to hold it. The etchant is met in dilute HF. Clusters and etchants are crossed systematically, so this needn't be a workable etch, and one step's rate isn't a film's etch rate.", "cluster_smiles": "[SiH3][Si:1]([SiH3])([SiH3])[Br:2]", "etchant_smiles": "[FH:3]", "numbered_atoms": "1 is the centre, 2 leaves it, and 3 or an atom like it attacks. Protons on N, O, S and halogens are free to move, so the names are of the starting forms.", "total_charge": 0, "method": {"search": "A learned potential (OrbMol-v2), with a correction for the solvent that we fitted to DFT, searched at random for the complexes, intermediates and saddles, with protons passing directly or by way of the other molecules. It kept only paths on which the named etchant breaks the named bond, though a water may bind the centre too, and which leave the cluster's other bonds whole. So an attack by another of the molecules, on another bond or on a capping group may be faster. Most of that search ran on a quicker network that we taught to copy the potential, which then refined the lowest. All structures are closed shells, so no path by way of radicals, or of the solid's own electrons and holes, was searched.", "structures_and_vibrations": "B3LYP-D4 in PySCF, in a C-PCM continuum of water with SMD's radii (but at least 2 Å for metals), then converged the lowest candidates, followed each saddle downhill to both its ends by relaxations in short steps, and gave the vibrations, by differences of its forces. Its basis is def2-SVP on H to F, and def2-TZVP on heavier atoms without the main groups' f functions, with diffuse functions on N, chalcogens and halogens. Every structure, vibration and energy here is from DFT or beyond. ", "energies": "Final energies are single points by PySCF, in the def2-TZVPD basis with density fitting, in SMD's continuum of water at 25 °C, with SMD18's radii for Br and I and at least 2 Å for each metal. Elements past Kr have def2's scalar-relativistic core potentials, and there is no other relativity, no spin–orbit coupling and no counterpoise correction. The second continuum is C-PCM, with 1.2 times the van der Waals radii (1.32 Å for H, and at least 2.4 Å for metals) and no surface tensions. The values in a vacuum are on the same structures. There most ions with two or more negative charges don't bind their last electrons, which only the basis holds in. CCSD(T) is a composite estimate of its basis limit in a vacuum, with ωB97M-V's solvation energy added: Hartree–Fock in quadruple zeta, MP2's correlation extrapolated from triple and quadruple zeta (both by PySCF), and Psi4's DLPNO-CCSD(T) less its local MP2 in triple zeta, with its normal cut-offs, but for a tight one on pairs and looser ones on triples. The bases are jun-cc-pV(n+d)Z for H, B to F and Al to Cl, cc-pwCVnZ for the d block, and aug-cc-pwCVnZ less its highest diffuse shell for the heavier p block, with core potentials from Cu on. The d block's outer cores and the heavier p block's d shells are correlated, and other cores are frozen. On 14 small reactions of ours, the local approximation was 0.014 eV (0.6% of their mean size) from canonical CCSD(T) on average, and at most 0.04 eV (3%), and bound every complex a little too weakly.", "charges_and_bond_orders": "Charges, Wiberg's bond orders (both in intrinsic atomic orbitals) and frontier levels are ωB97M-V's in SMD. Atoms are numbered by their lines in that point's own structure, and angles are in degrees.", "free_energies": "A free energy adds to each method's energy the zero-point and thermal terms of a rigid rotor and harmonic oscillator, with Grimme's free-rotor entropy for soft modes, at 1 mol/L. Each state is the lowest arrangement that was found for it, with no symmetry number or entropy of conformers, so values are for one bond. Changes of conformer and of hydrogen bonds, the moves of protons away from an intermediate's centre or within the reactants' and products' complexes, and a metal's uptake of water are all taken to be fast.", "barriers_and_rates": "The barrier is the largest rise in free energy along the path, from the separate reactants, their complex, or any intermediate that is reached before that rise's top. B3LYP-D4, with estimated thermal terms, judges which minima off the path are so reached. But where such a minimum seemed deep enough to raise the barrier, and its way in lay within about 30 kJ/mol of that top, ωB97M-V at 25 °C settles it for all methods. Every method's barrier is along the path that is lowest by ωB97M-V, which needn't be its own lowest. Rates are Eyring's, with no tunnelling or recrossing. The continuum is that of pure water at 25 °C at every temperature, which is a rough stand-in for a hot or concentrated bath, and its own entropy is counted in the energy. Bringing molecules together costs a gas's entropy here, so a barrier from the separate reactants probably grows too fast with temperature, by roughly 15 kJ/mol in 100 K, and these rates give no reliable activation energy."}, "known_errors": "These calculations missed their check against measurements, in every method. On 31 measured rates of molecules in water, ωB97M-V's barriers are 13 kJ/mol (17%) off on average, which is over a hundredfold in rate. It orders 49 of 53 clearly different pairs of molecules' rates rightly, but its differences are about as far off as the measured ones are large. Against 19 etch rates of Si, Ge and their compounds, each taken as one site's barrier, it's 27 kJ/mol (30%) off, and orders only 16 of 21 clear pairs rightly, so it doesn't predict selectivities. Its 22 activation energies are 30 kJ/mol (51%) too low on average. No molecule tested an oxidation, fluoride's attack on Si, or any bond of Si or Ge but Si–O, and nothing tested HfO₂, ZrO₂, a low-k film or any III–V compound but AlN. In our own tests, three new searches in place of the one, with an earlier and less thorough way of following them up, moved 102 barriers by 4 kJ/mol (6%) on average, 13 of them by over 10, and by at most 26. Converging and vibrating the structures again in a triple-zeta basis on every atom moved 21 smaller cases' barriers by 1.2 kJ/mol (1.4%) on average, and by at most 4. The forces leave out the grid's response. Adding it, on a finer grid, moved 34 structures' free energies by 0.3 kJ/mol on average (0.4% of a typical barrier), and by at most 3.", "separate_reactants": {"about": "The zero of every level is the cluster alone at 1 mol/L, and the etchant together with its waters at 1 mol/L, each in the continuum.", "cluster": {"centre": "Si2", "centre's_charge": 0.14, "centre's_neighbours": [{"atoms": "Si2–Br5", "group": "Br, which leaves", "length_ang": 2.303, "bond_order": 0.86, "charge": -0.32, "hydrogen_bonds_accepted": 0}, {"atoms": "Si2–Si1", "group": "SiH₃", "length_ang": 2.346, "bond_order": 0.97, "charge": 0.42, "angle_from_the_leaving_atom": 106}, {"atoms": "Si2–Si3", "group": "SiH₃", "length_ang": 2.346, "bond_order": 0.97, "charge": 0.42, "angle_from_the_leaving_atom": 106}, {"atoms": "Si2–Si4", "group": "SiH₃", "length_ang": 2.346, "bond_order": 0.97, "charge": 0.42, "angle_from_the_leaving_atom": 106}], "highest_filled_eV": -9.547, "lowest_empty_eV": 0.407}, "etchant_with_its_waters": {"molecules": "HF", "highest_filled_eV": -14.328}}, "mechanism": "direct: no adduct of the new group was found to lie on the path", "lowest_path_found": [{"point": "the reactants' complex", "molecules": "Si₄H₉Br + HF", "free_energy_at_25_C_kJ_per_mol": {"ωB97M-V": 24.1, "PBE0-D3(BJ)": 21.5, "r²SCAN-D4": 22.0, "LC-ωPBE-D3(BJ)": 24.7, "CCSD(T)": 25.4, "ωB97M-V in C-PCM": 20.7}, "energy_without_thermal_terms_by_ωB97M-V_kJ_per_mol": -4.5, "centre": "Si2", "centre's_charge": 0.13, "centre's_neighbours": [{"atoms": "Si2–Br5", "group": "Br, which leaves", "length_ang": 2.331, "bond_order": 0.82, "charge": -0.29, "hydrogen_bonds_accepted": 1}, {"atoms": "Si2–Si1", "group": "SiH₃", "length_ang": 2.347, "bond_order": 0.97, "charge": 0.43, "angle_from_the_leaving_atom": 105}, {"atoms": "Si2–Si3", "group": "SiH₃", "length_ang": 2.347, "bond_order": 0.97, "charge": 0.44, "angle_from_the_leaving_atom": 104}, {"atoms": "Si2–Si4", "group": "SiH₃", "length_ang": 2.347, "bond_order": 0.97, "charge": 0.43, "angle_from_the_leaving_atom": 105}]}, {"point": "saddle 1", "what": "Between the two ends of its descents, Si2–F6 forms, Si2–Br5 breaks and H16 moves from F6 to Br5.", "unstable_mode_per_cm": "204i", "that_mode_mostly_changes": ["Si2–F6", "Br5–H16"], "free_energy_at_25_C_kJ_per_mol": {"ωB97M-V": 148.7, "PBE0-D3(BJ)": 153.2, "r²SCAN-D4": 144.2, "LC-ωPBE-D3(BJ)": 164.6, "CCSD(T)": 164.4, "ωB97M-V in C-PCM": 147.1}, "energy_without_thermal_terms_by_ωB97M-V_kJ_per_mol": 116.4, "centre": "Si2", "centre's_charge": 0.3, "centre's_neighbours": [{"atoms": "Si2–Br5", "group": "Br, which leaves", "length_ang": 2.918, "bond_order": 0.32, "charge": -0.54, "hydrogen_bonds_accepted": 1}, {"atoms": "Si2–Si1", "group": "SiH₃", "length_ang": 2.346, "bond_order": 0.98, "charge": 0.46, "angle_from_the_leaving_atom": 83}, {"atoms": "Si2–Si3", "group": "SiH₃", "length_ang": 2.346, "bond_order": 0.98, "charge": 0.46, "angle_from_the_leaving_atom": 83}, {"atoms": "Si2–Si4", "group": "SiH₃", "length_ang": 2.359, "bond_order": 0.96, "charge": 0.43, "angle_from_the_leaving_atom": 144}, {"atoms": "Si2–F6", "group": "FH", "length_ang": 2.277, "bond_order": 0.2, "charge": -0.45, "hydrogen_bonds_accepted": 0, "angle_from_the_leaving_atom": 65}], "other_changing_bonds": [{"atoms": "Br5–H16", "length_ang": 1.971, "bond_order": 0.24}, {"atoms": "F6–H16", "length_ang": 0.995, "bond_order": 0.58}]}, {"point": "the products' complex", "molecules": "Si₄H₉F + HBr", "free_energy_at_25_C_kJ_per_mol": {"ωB97M-V": 15.9, "PBE0-D3(BJ)": 23.7, "r²SCAN-D4": 12.9, "LC-ωPBE-D3(BJ)": 19.7, "CCSD(T)": 20.1, "ωB97M-V in C-PCM": 15.4}, "energy_without_thermal_terms_by_ωB97M-V_kJ_per_mol": -6.2, "centre": "Si2", "centre's_charge": 0.52, "centre's_neighbours": [{"atoms": "Si2–Br5", "group": "BrH, which leaves", "length_ang": 4.486, "bond_order": 0, "charge": -0.2, "hydrogen_bonds_accepted": 0}, {"atoms": "Si2–Si1", "group": "SiH₃", "length_ang": 2.353, "bond_order": 0.97, "charge": 0.39}, {"atoms": "Si2–Si3", "group": "SiH₃", "length_ang": 2.353, "bond_order": 0.97, "charge": 0.39}, {"atoms": "Si2–Si4", "group": "SiH₃", "length_ang": 2.354, "bond_order": 0.97, "charge": 0.38}, {"atoms": "Si2–F6", "group": "F", "length_ang": 1.669, "bond_order": 0.57, "charge": -0.58, "hydrogen_bonds_accepted": 1}]}], "barrier": {"at_25_C_kJ_per_mol": {"ωB97M-V": 148.7, "PBE0-D3(BJ)": 153.2, "r²SCAN-D4": 144.2, "LC-ωPBE-D3(BJ)": 164.6, "CCSD(T)": 164.4, "ωB97M-V in C-PCM": 147.1}, "range_over_the_methods_kJ_per_mol": 20.4, "that_range_as_percent_of_ωB97M-V's_barrier": 14, "by_ωB97M-V_it_runs": "from the separate reactants to saddle 1", "its_parts_by_ωB97M-V_kJ_per_mol": {"energy_in_a_vacuum": 106.4, "the_continuum": 10.0, "zero_point_energy": 2.1, "thermal_enthalpy": -1.7, "minus_T_times_entropy": 31.9}, "the_same_rise_by_the_structures'_B3LYP-D4_kJ_per_mol": 149.0}, "rates": [{"celsius": 25, "barrier_by_ωB97M-V_kJ_per_mol": 148.7, "log10_of_the_rate_per_second_with_1_mol_per_L_of_etchant": {"ωB97M-V": -13.3, "PBE0-D3(BJ)": -14.1, "r²SCAN-D4": -12.5, "LC-ωPBE-D3(BJ)": -16.0, "CCSD(T)": -16.0, "ωB97M-V in C-PCM": -13.0}, "log10_of_the_dilute_rate_constant_from_the_separate_reactants_by_ωB97M-V_L_per_mol_s": -13.3}, {"celsius": 80, "barrier_by_ωB97M-V_kJ_per_mol": 154.7, "log10_of_the_rate_per_second_with_1_mol_per_L_of_etchant": {"ωB97M-V": -10.0, "PBE0-D3(BJ)": -10.7, "r²SCAN-D4": -9.3, "LC-ωPBE-D3(BJ)": -12.4, "CCSD(T)": -12.3, "ωB97M-V in C-PCM": -9.8}}], "net_reaction": {"about": "That bond's reaction with the neutral reagent, between separate molecules in the continuum with no explicit water, each at 1 mol/L but for water, which is pure. Against eight measured equilibria, ωB97M-V's net reactions are 28 kJ/mol (109%) too favourable for the four in which HF replaces a borate's OH, and 6 (47%) off on average for the rest. Against the NBS tables (Wagman et al., J. Phys. Chem. Ref. Data 11, Suppl. 2, 1982), ωB97M-V in SMD hydrates a lone HF 14 kJ/mol (43%) too weakly, and a water 4 kJ/mol (16%) too strongly, which by itself makes the side with HF too high.", "smiles": "F + [SiH3][Si]([SiH3])([SiH3])Br >> Br + F[Si]([SiH3])([SiH3])[SiH3]", "free_energy_at_25_C_kJ_per_mol": {"ωB97M-V": -4.9, "PBE0-D3(BJ)": 5.1, "r²SCAN-D4": -7.2, "LC-ωPBE-D3(BJ)": -0.6, "CCSD(T)": -0.7, "ωB97M-V in C-PCM": -8.6}, "energy_without_thermal_terms_by_ωB97M-V_kJ_per_mol": 3.7}, "starts_in_the_search": 14025, "series": ["Si–Br, with H or SiH₃ on the centre, in which what changes is the number of SiH₃ groups on the centre", "Si(SiH₃)₃–Br with each etchant"], "structures_ang": {"the separate cluster": ["Si 1.921 -0.595 1.038", "Si -0.146 0.277 0.353", "Si -1.798 -1.371 0.111", "Si 0.032 1.670 -1.526", "Br -0.856 1.632 2.076", "H 1.742 -1.371 2.292", "H 2.877 0.517 1.278", "H 2.455 -1.486 -0.024", "H -1.923 -2.139 1.376", "H -3.098 -0.729 -0.208", "H -1.415 -2.291 -0.992", "H 0.496 0.867 -2.688", "H -1.294 2.265 -1.833", "H 1.008 2.754 -1.251"], "the reactants' complex": ["Si -0.578 0.431 -2.064", "Si -0.218 -0.216 0.163", "Si -1.278 -2.228 0.747", "Si 2.027 -0.093 0.835", "Br -1.308 1.404 1.437", "F 0.404 3.945 0.316", "H -2.036 0.444 -2.344", "H 0.099 -0.540 -2.961", "H -0.015 1.789 -2.276", "H -1.111 -2.468 2.202", "H -0.653 -3.335 -0.021", "H -2.722 -2.136 0.415", "H 2.544 1.272 0.564", "H 2.123 -0.385 2.287", "H 2.815 -1.091 0.067", "H -0.091 3.206 0.634"], "saddle 1": ["Si -0.853 -1.520 1.573", "Si -0.012 0.025 0.021", "Si -1.355 0.886 -1.699", "Si 2.145 -0.561 -0.733", "Br -1.506 1.922 1.659", "F 1.237 1.663 0.992", "H -0.430 -2.873 1.122", "H -2.329 -1.433 1.630", "H -0.246 -1.228 2.893", "H -1.053 0.106 -2.928", "H -0.983 2.305 -1.908", "H -2.786 0.754 -1.342", "H 1.959 -1.772 -1.576", "H 2.733 0.531 -1.548", "H 3.033 -0.880 0.412", "H 0.446 2.077 1.433"], "the products' complex": ["Si -1.100 0.536 2.121", "Si 0.166 0.154 0.175", "Si 2.199 -0.929 0.653", "Si -1.074 -1.012 -1.451", "Br -0.475 2.732 -3.440", "F 0.539 1.650 -0.464", "H -0.312 1.313 3.112", "H -1.454 -0.786 2.701", "H -2.344 1.279 1.791", "H 1.872 -2.272 1.199", "H 3.013 -1.084 -0.581", "H 2.977 -0.165 1.662", "H -0.272 -1.198 -2.688", "H -1.418 -2.341 -0.882", "H -2.322 -0.278 -1.782", "H 0.004 2.398 -2.125"]}, "run_times": ["search by a learned potential (OrbMol-v2) plus a model of solvation, 3 runs (14 to 16 atoms): 19 to 1,056 s each on 16 vCPUs (AMD EPYC).", "convergence of saddles, with the descents to their ends, by B3LYP-D4 in C-PCM water, in PySCF (16 atoms): 259 s on 8 vCPUs (AMD EPYC).", "relaxation of the lowest candidates by B3LYP-D4 in C-PCM water, in PySCF, 3 runs (14 to 16 atoms): 30 to 167 s each on 8 vCPUs (AMD EPYC, Intel Xeon).", "vibrations by B3LYP-D4 in C-PCM water, in PySCF, 5 runs (14 to 16 atoms): 146 to 245 s each on 16 vCPUs (AMD EPYC, Intel Xeon).", "search by a learned potential (OrbMol-v2) plus a model of solvation, 2 runs (2 atoms): 11 to 18 s each on 4 vCPUs (AMD EPYC).", "relaxation of the lowest candidates by B3LYP-D4 in C-PCM water, in PySCF, 3 runs (2 to 14 atoms): 12 to 28 s each on 4 vCPUs (AMD EPYC).", "vibrations by B3LYP-D4 in C-PCM water, in PySCF, 2 runs (2 atoms): 7 s each on 4 vCPUs (AMD EPYC).", "def2-TZVPD single points in PySCF, in four functionals in SMD water, and in ωB97M-V also in C-PCM and a vacuum, 7 runs (2 to 16 atoms): 11 to 279 s each on 4 vCPUs (AMD EPYC, Intel Xeon)."]}